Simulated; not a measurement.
{"formula": "Cu2BeSiS4", "space_group": "I-42m", "property": "surface energy and band edges", "of": {"face": "(1 0 1)", "terminations": ["half a plane of Be, with S at 0.60 Å beneath it as cut", "half a plane of Be, with S at 0.60 Å beneath it as cut"]}, "method": {"name": "r²SCAN on a slab, with HSE06 for the band edges that are marked so", "program": "dft", "known_error": "In our tests on ten faces, ionisation energies were on average 0.4 eV off in HSE06 and 0.8 in r²SCAN, and up to 1.1 and 1.7 too low (MgO), and seven faces' affinities 0.3 and 0.4 eV off on average, and up to 0.9 and 1.2; the surface energy is untested."}, "notes": ["The cut leaves half of one plane on each side, and a face that ends in a whole plane can have very different values.", "The cut breaks 6.8 Be–S (2.15 Å) and 6.8 Cu–S (2.27 Å) bonds per nm², for the two new faces together.", "The slab's two sides end in the same planes, but their atoms may lie differently, so its energy and stress are their means, and any pair of numbers has one for each.", "The slab is bare and stoichiometric. A learned potential (PET-OMat) chose its cut and starting positions, from which r²SCAN relaxed it, with its middle held. A reconstruction may have been missed.", "The remaining notes are on the crystal's structure and ground state.", "r²SCAN puts Cu's and Ag's filled d levels too high, so such a compound's gap is typically 0.6 to 1.1 eV too narrow, and can close."], "caution": "Some of these results are doubtful; see the notes after them.", "values": {"mean_surface_energy_J_per_m2": 0.58, "ionisation_energy_eV": [5.7, 5.71], "electron_affinity_eV": [3.84, 3.86], "ionisation_energy_hse06_eV": [6.37, 6.39], "electron_affinity_hse06_eV": [3.66, 3.68], "mean_tensile_surface_stress_averaged_over_directions_N_per_m": -0.6, "outer_atoms_move_out_from_slab_middle_A": [{"Be": -1.95}, {"Be": -1.99}]}, "structure": {"cell": {"a": 5.005, "c": 10.596}, "sites": [["Cu", "4d", 0, 0.5, 0.25], ["Be", "2a", 0, 0, 0], ["Si", "2b", 0, 0, 0.5], ["S", "8i", 0.2493, 0.2493, 0.1158]], "relaxed_in": "r²SCAN", "starting_structure": "a calculated one, made by putting other elements into a structure from the Materials Project or the Crystallography Open Database and relaxing it with the learned potential PET-OMat", "slab": {"atoms": 80, "thickness_A": 22.6, "surface_cell": {"a": 6.37, "b": 9.52, "gamma": 104.8}}}, "ground_state": {"method": "r²SCAN", "program": "dft", "energy_above_hull_meV_per_atom": 35, "magnetic_order": "none"}, "notes_on_the_results": {"notes": ["Relaxing forms new Be–S bonds of 2.22 Å in place of severed ones.", "It moves Be atoms by up to 2.2 Å, so the values are of a face that has rearranged, and may no longer end as it was cut.", "The remaining notes are on the crystal's structure and ground state.", "The crystal lies 35 meV per atom above another structure of this formula, one from our own calculations in space group I-4."]}, "run_times": {"this_property": ["The learned potential PET-OMat, first guess at the structure, which DFT may not use (8 atoms): 8 s on 4 vCPUs (Intel Xeon).", "The learned potential PET-OMat, screening and relaxations of candidate slabs, 3 runs (at most 128 atoms): from 41 s (1 face) to 4.9 min (13 faces) on 16 vCPUs (AMD EPYC), summing to 6.9 min.", "r²SCAN relaxation in a fixed cell, 6 runs (cell with vacuum): from 21 s (24 atoms, 16 k-points, 5 steps) to 90 s (72 atoms, 10 k-points, 6 steps) on 16 vCPUs (AMD EPYC), summing to 4.8 min.", "r²SCAN single point, 7 runs (cell with vacuum): from 17 s (48 atoms, 4 k-points) to 70 s (80 atoms, 12 k-points) on 16 vCPUs (AMD EPYC), summing to 5.0 min.", "r²SCAN single point, 6 runs: from 4 s (8 atoms, 80 k-points) to 19 s (32 atoms, 16 k-points, cell with vacuum) on 4 vCPUs (AMD EPYC), summing to 67 s.", "r²SCAN single point with band energies, 3 runs (cell with vacuum): from 29 s (32 atoms, 16 k-points, bands at 28 k-points) to 2.8 min (72 atoms, 12 k-points, bands at 18 k-points) on 16 vCPUs (AMD EPYC), summing to 5.7 min.", "r²SCAN single point with band energies (8 atoms, 75 k-points, bands at 1 k-point): 3 s on 4 vCPUs (AMD EPYC).", "HSE06 single point with band energies (8 atoms, 75 k-points, bands at 4 k-points): 16 s on 16 vCPUs (AMD EPYC).", "HSE06 single point, 3 runs (cell with vacuum): from 2.4 min (24 atoms, 9 k-points) to 3.2 h (48 atoms, 8 k-points) on 16 vCPUs (AMD EPYC), summing to 3.5 h.", "Together these used 62 vCPU-hours.", "These runs were for 3 cuts of its faces together."]}}